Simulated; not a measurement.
{"formula": "Sc2Zn5Al", "space_group": "Amm2", "property": "electric field gradients and quadrupole couplings", "method": {"name": "r²SCAN", "program": "dft", "known_error": "In our tests on 74 crystals, 83 quadrupole couplings of various elements lay typically 10% from the measured ones, and within 25% four times in five, though small ones can be far off."}, "notes": ["The gradients are for atoms at rest. Vzz is the tensor's principal value of largest size. A coupling is the size of eQVzz/h, for the isotope's tabulated quadrupole moment Q (Stone, IAEA, INDC(NDS)-0833, 2021). A site's number counts its element's sites in the structure's order."], "caution": "Some of these results are doubtful; see the notes after them.", "values": {"sites": {"Sc1": {"Vzz_1e21_V_per_m2": -1.54, "asymmetry": 0.32, "isotope": "45Sc", "quadrupole_coupling_size_MHz": 8.17, "highest_NQR_line_MHz": 1.73}, "Sc2": {"Vzz_1e21_V_per_m2": -1.38, "asymmetry": 0.24, "isotope": "45Sc", "quadrupole_coupling_size_MHz": 7.35, "highest_NQR_line_MHz": 1.57}, "Zn1": {"Vzz_1e21_V_per_m2": 4.1, "asymmetry": 0.38, "isotope": "67Zn", "quadrupole_coupling_size_MHz": 12.1, "highest_NQR_line_MHz": 3.53}, "Zn2": {"Vzz_1e21_V_per_m2": 3.84, "asymmetry": 0.9, "isotope": "67Zn", "quadrupole_coupling_size_MHz": 11.3, "highest_NQR_line_MHz": 3.04}, "Zn3": {"Vzz_1e21_V_per_m2": -3.46, "asymmetry": 0.66, "isotope": "67Zn", "quadrupole_coupling_size_MHz": 10.2, "highest_NQR_line_MHz": 2.86}, "Al": {"Vzz_1e21_V_per_m2": 2.0, "asymmetry": 0.45, "Vzz_axis": "along c", "isotope": "27Al", "quadrupole_coupling_size_MHz": 7.08, "highest_NQR_line_MHz": 2.05}}}, "structure": {"cell": {"a": 4.344, "b": 6.116, "c": 9.805}, "sites": [["Sc", "2a", 0, 0, 0], ["Sc", "2b", 0.5, 0, 0.2903], ["Zn", "2a", 0, 0, 0.4751], ["Zn", "4d", 0, 0.2196, 0.735], ["Zn", "4e", 0.5, 0.2167, 0.5538], ["Al", "2b", 0.5, 0, 0.8103]], "relaxed_in": "r²SCAN", "starting_structure": "a calculated one from the Open Quantum Materials Database"}, "ground_state": {"method": "r²SCAN", "program": "dft", "energy_above_hull_meV_per_atom": 37, "magnetic_order": "none"}, "notes_on_the_results": {"notes": ["By Löwdin's projections, Al's p orbital along the axis of Vzz holds 1.01 electrons, and the two across it 1.10 each on average. These counts move charge from anions to cations, so they compare only between sites with like neighbours, and to about 0.03 electron. In our tests an imbalance of under 0.2 electron followed the gradient poorly.", "At Sc1, Sc2, Zn1, Zn2 and Zn3, a coarser mesh of k-points may change the gradient by up to a quarter, or by 0.04 × 10²¹ V/m² where it is small.", "Where the asymmetry is near 1, Vzz's sign and axis say little."]}, "run_times": {"this_property": ["r²SCAN single point with electric field gradients, 2 runs (8 atoms): 21 s (1,536 k-points) and 41 s (3,136 k-points) on 16 vCPUs (AMD EPYC).", "r²SCAN single point (8 atoms, 672 k-points): 33 s on 4 vCPUs (AMD EPYC).", "Together these used 19 vCPU-minutes."]}}